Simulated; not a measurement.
{"formula": "Rb2NaScF6", "space_group": "Fm-3m", "property": "relaxed structure and formation energy", "method": {"name": "r²SCAN", "program": "dft", "known_error": "On oxides and halides in our tests, it missed measured formation enthalpies by 0.07 eV per atom and volumes by 1% on average. Its competing phases and elements may have used any of our builds. Put on one zero, their energies agreed within 0.13 meV per atom in nine of ten, but about one magnetic run in fifty ended in another state."}, "notes": ["A learned potential took the relaxation's first steps, and DFT finished it. No distortion of lower symmetry was looked for, except any that an order of spins or orbitals brings, so the crystal may be unstable against one.", "The hull is built from a list of measured and predicted phases of these elements, in the same method. Most of those were relaxed by a learned potential and then loosely by DFT, which in a few left the potential's cell as it was.", "In our tests the cohesive energies of 22 transition metals missed by 0.4 eV per atom on average, and a compound carries its elements' errors in proportion.", "The formation energy is relative to bcc Rb, bcc Na, hcp Sc (ferromagnetic in r²SCAN, unlike the real metal; the moments lower that metal by about 40 meV per Sc atom) and F₂ molecules.", "Our list of phases has no other structure of this formula, so none was compared.", "The relaxed crystal is itself among the listed phases, one from the Materials Project.", "The gap of a halide in r²SCAN is typically 25 to 35% too narrow, by our tests."], "values": {"formation_energy_eV_per_atom": -3.591, "energy_above_hull_meV_per_atom": 0, "cohesive_energy_eV_per_atom": 4.78, "band_gap_eV": 7.82, "gap_is_direct": true, "least_direct_gap_eV": 7.82, "density_g_per_cm3": 3.72, "volume_Å3_per_atom": 15.74, "magnetic_order": "none", "dimensions_of_bonding": 3, "is_polar": false, "nearest_neighbours_Å": {"Sc–F": 2.02, "Na–F": 2.27, "Rb–F": 3.03}, "neighbours": {"Rb": "12 F at 3.03 Å [RbF₁₂ cuboctahedron]", "Na": "6 F at 2.27 Å [NaF₆ octahedron]", "Sc": "6 F at 2.02 Å [ScF₆ octahedron]", "F": "1 Sc at 2.02 Å, 1 Na at 2.27 Å and 4 Rb at 3.03 Å"}, "shortest_distances_of_other_pairs_Å": {"Rb–Na": 3.71, "Rb–Sc": 3.71}, "lowest_mixture_of_other_formulas": [{"formula": "Rb2ScF5", "space_group": "C2/m", "share_of_atoms": 0.8, "formation_energy_eV_per_atom": -3.697, "structure_is_by_analogy": true}, {"formula": "NaF", "space_group": "Fm-3m", "share_of_atoms": 0.2, "formation_energy_eV_per_atom": -2.951, "structure_is_from": "the Materials Project"}], "energy_above_that_mixture_meV_per_atom": -43}, "structure": {"cell": {"a": 8.571}, "sites": [["Rb", "8c", 0.25, 0.25, 0.25], ["Na", "4a", 0, 0, 0], ["Sc", "4b", 0.5, 0.5, 0.5], ["F", "24e", 0.2647, 0, 0]], "relaxed_in": "r²SCAN", "before_relaxation": {"source": "a calculated one from the Materials Project", "space_group": "Fm-3m", "cell": {"a": 8.749}, "sites": [["Rb", "8c", 0.25, 0.25, 0.25], ["Na", "4a", 0, 0, 0], ["Sc", "4b", 0.5, 0.5, 0.5], ["F", "24e", 0.2668, 0, 0]]}}, "notes_on_the_results": {"notes": ["Through its 6 F, Na shares corners with 6 Sc. Through its 6 F, Sc shares corners with 6 Na. That count leaves out Rb.", "No moments survive from a start with parallel spins.", "The band gap is direct, at Γ."]}, "run_times": {"relaxation_and_ground_state": ["The learned potential PET-MAD, first guess at the structure, which DFT may not use (10 atoms): 13 s on 4 vCPUs (Intel Xeon).", "r²SCAN single point, 2 runs (10 atoms): 5 s (4×4×4 k-mesh, spin-polarised) and 5 s (6×6×6 k-mesh) on 4 vCPUs (AMD EPYC).", "r²SCAN relaxation (10 atoms, 4×4×4 k-mesh, 5 steps): 7 s on 4 vCPUs (AMD EPYC).", "r²SCAN single point with band energies, 2 runs (10 atoms, 4×4×4 k-mesh): 5 s (bands at 2 k-points) and 7 s (bands at 32 k-points) on 4 vCPUs (AMD EPYC).", "Together these used 2.8 vCPU-minutes."]}}